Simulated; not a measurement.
{"formula": "ScPuO4", "space_group": "R-3m", "property": "Bader charges", "method": {"name": "r²SCAN+U (U = 1 eV on Pu), with Bader's analysis of the density", "program": "our DFT code", "known_error": "In our tests on over 100 crystals, our DFT code's and VASP's mean charges of an element differed by 0.01 e in the median, and by about 0.3 e at most, in perchlorates, where our DFT code's match a calculation with all the electrons."}, "notes": ["A Bader charge is not an oxidation state: in a salt it's usually smaller, and in an alloy it also counts how the atoms share the space.", "Our own script averages the atoms' charges, and gives any maximum of the density on a bond between two like atoms of a non-metal or metalloid to those atoms.", "The values leave out spin–orbit coupling.", "The remaining notes are on the crystal's structure and ground state.", "With spin–orbit coupling a gap in r²SCAN+U is usually too narrow, so it needn't be nearer the real one than the gap without.", "r²SCAN+U can choose the wrong magnetic order, or give one to a crystal that really has none."], "caution": "The crystal's structure or ground state is in some doubt; see the notes after the results.", "values": {"mean_charges_e": {"Sc": 2.15, "Pu": 2.62, "O": -1.19}, "mean_basin_volumes_Å3": {"Sc": 8.6, "Pu": 13.8, "O": 11.9}}, "structure": {"cell": {"a": 3.793, "c": 16.827}, "sites": [["Sc", "3a", 0, 0, 0], ["Pu", "3b", 0, 0, 0.5], ["O", "6c", 0, 0, 0.1267], ["O", "6c", 0, 0, 0.3757]], "relaxed_in": "r²SCAN+U (U = 1 eV on Pu)", "starting_structure": "a calculated one from the Open Quantum Materials Database"}, "ground_state": {"method": "r²SCAN+U", "program": "our DFT code", "energy_above_hull_meV_per_atom": 57, "magnetic_order": "ferromagnetic"}, "notes_on_the_results": {"notes": ["The remaining notes are on the crystal's structure and ground state.", "The ground state's moments on plutonium are the spins alone, without the orbital moments that spin–orbit coupling brings. The real moments on plutonium, and their order, may be quite different, or they may vanish."]}, "run_times": {"this_property": ["Our DFT code, r²SCAN+U single point with Bader charges (6 atoms, 784 k-points, spin-polarised): 50 s on 4 vCPUs (Intel Xeon)."]}}